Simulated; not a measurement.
{"formula": "CoCrS3", "space_group": "P2_1/m", "property": "magnetic ground state among collinear orders", "method": {"name": "r²SCAN", "program": "dft", "known_error": "On insulators without a U in our tests, it told rightly whether a magnet has a net moment or is an antiferromagnet in 124 of 135, missed measured ordered moments by 0.4 μB on average, and gave an order to 9 of 22 that really have none. Its competing phases and elements may have used any of our builds. Put on one zero, their energies agreed within 0.13 meV per atom in nine of ten, but about one magnetic run in fifty ended in another state."}, "notes": ["The moments are spins alone, and a site's is that within a sphere whose radius is about 0.4 of its atom's shortest bond.", "A label such as S2 counts that element's sites, in the structure's order."], "caution": "Some of these results are doubtful; see the notes after them.", "structure": {"cell": {"a": 5.876, "b": 3.365, "c": 8.476, "beta": 103.63}, "sites": [["Co", "2e", 0.2352, 0.25, 0.4884], ["Cr", "2e", 0.3565, 0.25, 0.8368], ["S", "2e", 0.5393, 0.25, 0.3567], ["S", "2e", 0.7367, 0.25, 0.0016], ["S", "2e", 0.9747, 0.25, 0.6422]], "relaxed_in": "r²SCAN", "starting_structure": "a calculated one from the Alexandria database"}, "values": {"magnetic_order": "ferromagnetic", "kind_of_order_is_decided_in_this_method": false, "net_moment_μB_per_formula_unit": 3.0, "magnetisation_T": 0.43, "site_moments_μB": {"Co": 0.15, "Cr": 2.69, "S2": -0.11, "S3": -0.04}, "list_of_orders": [{"order": "parallel spins", "energy_meV_per_magnetic_atom": 0}, {"order": "spins opposed in none of the Cr–Cr pairs at 3.34 Å, none at 5.79 Å and all at 6.46 Å", "energy_meV_per_magnetic_atom": 0.6}, {"order": "spins opposed in none of the Cr–Cr pairs at 3.34 Å, all at 5.79 Å and none at 6.46 Å", "energy_meV_per_magnetic_atom": 0.7}, {"order": "spins opposed in none of the Cr–Cr pairs at 3.34 Å, all at 5.79 Å and all at 6.46 Å", "energy_meV_per_magnetic_atom": 3.8}, {"order": "spins opposed in all of the Cr–Cr pairs at 3.34 Å, all at 5.79 Å and all at 6.46 Å", "energy_meV_per_magnetic_atom": 38}]}, "ground_state": {"method": "r²SCAN", "program": "dft", "energy_above_hull_meV_per_atom": 66}, "notes_on_the_results": {"notes": ["By their coarse meshes of k-points, the list's energies can be several meV off.", "The magnetic order is undecided, since the lowest states are too close to rank with confidence. One of them has opposed spins and no net moment, and the values are for another.", "This is the lowest state found from 17 collinear starts. The list's distances and energies, per Cr, are from rougher runs with fewer k-points, on the structure relaxed from parallel spins. With the full k-points, and relaxed only where that promised a gain, the best other state lies 0.8 meV per Cr higher. The gap depends on the order: in r²SCAN and on the same k-points, another state, with opposed spins and no net moment, has a gap that is 0.27 eV wider. The list leaves out further states, from +14.8 up.", "Calculated moments can open a gap as narrow as this crystal's in one that is really a metal, as r²SCAN's do in TaSe₂, though a real gap may also be wider."]}}